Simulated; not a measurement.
{"formula": "Rb2MgCdF6", "space_group": "Fm-3m", "property": "relaxed structure and formation energy", "method": {"name": "r²SCAN", "program": "dft", "known_error": "On oxides and halides in our tests, it missed measured formation enthalpies by 0.07 eV per atom and volumes by 1% on average. Its competing phases and elements may have used any of our builds. Put on one zero, their energies agreed within 0.13 meV per atom in nine of ten, but about one magnetic run in fifty ended in another state."}, "notes": ["A learned potential took the relaxation's first steps, and DFT finished it. No distortion of lower symmetry was looked for, except any that an order of spins or orbitals brings, so the crystal may be unstable against one.", "The hull is built from a list of measured and predicted phases of these elements, in the same method. Most of those were relaxed by a learned potential and then loosely by DFT, which in a few left the potential's cell as it was.", "The formation energy is relative to bcc Rb, hcp Mg, hcp Cd and F₂ molecules.", "Our list of phases has no other structure of this formula, so none was compared.", "The gap of a halide in r²SCAN is typically 25 to 35% too narrow, by our tests."], "structure": {"cell": {"a": 8.447}, "sites": [["Rb", "8c", 0.25, 0.25, 0.25], ["Mg", "4a", 0, 0, 0], ["Cd", "4b", 0.5, 0.5, 0.5], ["F", "24e", 0.2364, 0, 0]], "relaxed_in": "r²SCAN", "before_relaxation": {"source": "a calculated one from the Alexandria database", "space_group": "Fm-3m", "cell": {"a": 8.591}, "sites": [["Rb", "8c", 0.25, 0.25, 0.25], ["Mg", "4a", 0, 0, 0], ["Cd", "4b", 0.5, 0.5, 0.5], ["F", "24e", 0.2368, 0, 0]]}}, "values": {"formation_energy_eV_per_atom": -3.138, "energy_above_hull_meV_per_atom": 0, "cohesive_energy_eV_per_atom": 4.09, "band_gap_eV": 6.04, "gap_is_direct": true, "least_direct_gap_eV": 6.04, "density_g_per_cm3": 4.65, "volume_Å3_per_atom": 15.07, "magnetic_order": "none", "dimensions_of_bonding": 3, "is_polar": false, "nearest_neighbours_Å": {"Mg–F": 2.0, "Cd–F": 2.23, "Rb–F": 2.99}, "neighbours": {"Rb": "12 F at 2.99 Å [RbF₁₂ cuboctahedron]", "Mg": "6 F at 2.00 Å [MgF₆ octahedron]", "Cd": "6 F at 2.23 Å [CdF₆ octahedron]", "F": "1 Mg at 2.00 Å, 1 Cd at 2.23 Å and 4 Rb at 2.99 Å"}, "shortest_distances_of_other_pairs_Å": {"Rb–Mg": 3.66, "Rb–Cd": 3.66}, "lowest_mixture_of_other_formulas": [{"formula": "Rb3MgCd2F9", "space_group": "P-3m1", "share_of_atoms": 0.5, "formation_energy_eV_per_atom": -2.995, "structure_is_from": "Alexandria"}, {"formula": "Rb3Mg2CdF9", "space_group": "P-3m1", "share_of_atoms": 0.5, "formation_energy_eV_per_atom": -3.271, "structure_is_from": "Alexandria"}], "energy_above_that_mixture_meV_per_atom": -5}, "notes_on_the_results": {"notes": ["Through its 6 F, Mg shares corners with 6 Cd. Through its 6 F, Cd shares corners with 6 Mg. That count leaves out Rb.", "The relaxed crystal is itself among the listed phases, one from Alexandria.", "No moments survive from a start with parallel spins.", "The band gap is direct, at Γ."]}, "run_times": {"relaxation_and_ground_state": ["The learned potential PET-MAD, first guess at the structure, which DFT may not use (10 atoms): 12 s on 4 vCPUs (AMD EPYC).", "r²SCAN single point, 2 runs (10 atoms): 6 s (7×7×7 k-mesh) and 7 s (4×4×4 k-mesh, spin-polarised) on 4 vCPUs (Intel Xeon).", "r²SCAN relaxation (10 atoms, 4×4×4 k-mesh, 4 steps): 5 s on 4 vCPUs (AMD EPYC).", "r²SCAN single point with band energies, 2 runs (10 atoms, 4×4×4 k-mesh): 4 s (bands at 2 k-points) and 7 s (bands at 32 k-points) on 4 vCPUs (Intel Xeon).", "Together these used 2.7 vCPU-minutes."]}}